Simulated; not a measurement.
{"formula": "La3Cu8Zn", "space_group": "P3m1", "property": "electric field gradients and quadrupole couplings", "method": {"name": "r²SCAN", "program": "dft", "known_error": "In our tests on 74 crystals, 83 quadrupole couplings of various elements lay typically 10% from the measured ones, and within 25% four times in five, though small ones can be far off."}, "notes": ["The gradients are for atoms at rest. Vzz is the tensor's principal value of largest size. A coupling is the size of eQVzz/h, for the isotope's tabulated quadrupole moment Q (Stone, IAEA, INDC(NDS)-0833, 2021). A site's number counts its element's sites in the structure's order.", "At La1, La2, La3 and Zn, a coarser mesh of k-points may change the gradient by up to a quarter, or by 0.04 × 10²¹ V/m² where it is small."], "structure": {"cell": {"a": 5.262, "c": 8.573}, "sites": [["La", "1a", 0, 0, 0], ["La", "1a", 0, 0, 0.3959], ["La", "1b", "1/3", "2/3", 0.5463], ["Cu", "1c", "2/3", "1/3", 0.4454], ["Cu", "1c", "2/3", "1/3", 0.9518], ["Cu", "3d", 0.5005, 0.4995, 0.1979], ["Cu", "3d", 0.8265, 0.1735, 0.7133], ["Zn", "1b", "1/3", "2/3", 0.9222]], "relaxed_in": "r²SCAN", "starting_structure": "a calculated one from the Alexandria database"}, "values": {"sites": {"La1": {"Vzz_1e21_V_per_m2": 9.75, "asymmetry": 0.0, "isotope": "139La", "quadrupole_coupling_size_MHz": 48.6, "highest_NQR_line_MHz": 10.4}, "La2": {"Vzz_1e21_V_per_m2": -1.69, "asymmetry": 0.0, "isotope": "139La", "quadrupole_coupling_size_MHz": 8.4, "highest_NQR_line_MHz": 1.8}, "La3": {"Vzz_1e21_V_per_m2": -8.54, "asymmetry": 0.0, "isotope": "139La", "quadrupole_coupling_size_MHz": 42.5, "highest_NQR_line_MHz": 9.11}, "Cu1": {"Vzz_1e21_V_per_m2": -4.42, "asymmetry": 0.0, "Vzz_axis": "along c", "isotope": "63Cu", "quadrupole_coupling_size_MHz": 23.5, "highest_NQR_line_MHz": 11.8}, "Cu2": {"Vzz_1e21_V_per_m2": -4.49, "asymmetry": 0.0, "Vzz_axis": "along c", "isotope": "63Cu", "quadrupole_coupling_size_MHz": 23.9, "highest_NQR_line_MHz": 11.9}, "Cu3": {"Vzz_1e21_V_per_m2": 3.54, "asymmetry": 0.63, "Vzz_axis": "at right angles to c", "isotope": "63Cu", "quadrupole_coupling_size_MHz": 18.9, "highest_NQR_line_MHz": 10.0}, "Cu4": {"Vzz_1e21_V_per_m2": -4.51, "asymmetry": 0.13, "Vzz_axis": "at 42° to its shortest bond (to Cu)", "isotope": "63Cu", "quadrupole_coupling_size_MHz": 24.0, "highest_NQR_line_MHz": 12.0}, "Zn": {"Vzz_1e21_V_per_m2": -0.47, "asymmetry": 0.0, "isotope": "67Zn", "quadrupole_coupling_size_MHz": 1.39, "highest_NQR_line_MHz": 0.417}}}, "ground_state": {"method": "r²SCAN", "program": "dft", "energy_above_hull_meV_per_atom": 97, "magnetic_order": "none"}, "notes_on_the_results": {"notes": ["By Löwdin's projections, Cu1's d orbitals hold 9.71 electrons, and dxy + dx²−y² − (dxz + dyz)/2 − dz² is −0.02, with z along the axis of Vzz; Cu2's d orbitals hold 9.76 electrons, and dxy + dx²−y² − (dxz + dyz)/2 − dz² is −0.01, with z along the axis of Vzz; Cu4's d orbitals hold 9.73 electrons, and dxy + dx²−y² − (dxz + dyz)/2 − dz² is −0.01, with z along the axis of Vzz. These counts move charge from anions to cations, so they compare only between sites with like neighbours, and to about 0.03 electron. A positive imbalance makes Vzz more positive, but uneven p orbitals, which aren't counted, often outweigh it."]}, "run_times": {"this_property": ["r²SCAN single point with electric field gradients (12 atoms, 1,125 k-points): 23 s on 16 vCPUs (AMD EPYC).", "r²SCAN single point with electric field gradients (12 atoms, 450 k-points): 2.0 min on 4 vCPUs (Intel Xeon).", "r²SCAN single point (12 atoms, 450 k-points): 1.8 min on 4 vCPUs (Intel Xeon).", "Together these used 21 vCPU-minutes."]}}